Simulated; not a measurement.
{"fragment": "CH3CH(CH3)OH", "formula": "C3H8O", "face": "C54-TiSi₂(131)", "about": "Part of a network of reactions for the thermal atomic layer deposition of TiSi2 on itself. The slab was cut from the crystal at rev-vdW-DF2's lattice (a = 4.805, b = 8.267, c = 8.541 Å), and is 7.5 Å thick, with its lowest 50% of atoms held and Si and Ti outermost. In rev-vdW-DF2 its surface energy is 10% above that of the lowest face that was tried, (111), at chemical potentials midway between those of the film's equilibria with its two neighbouring solids. In rev-vdW-DF2's tests of this slab with Cl, CO and an adatom, a finer k-mesh than the energies' moved an energy of adsorption by up to 0.01 eV (0.8%), a wider cell (where the site was the same) by 0.008 eV (0.5%), and more held layers by 0.01 eV (0.7%), where the percentages are of those energies' mean size. By rev-vdW-DF2's static energies this ending would take up more Si even at the film's Si-poor limit, so a lone fragment here binds to a face that would probably be partly covered. The film is taken to be this form of the crystal, though it may grow in another, or be amorphous.", "method": "Plane-wave PAW DFT. rev-vdW-DF2 made the structures and vibrations, from starts that learned potentials proposed, and r²SCAN+rVV10, optB88-vdW and RPBE are single points on those structures. optB88-vdW is close kin to rev-vdW-DF2, so their agreement shows little, and RPBE has no dispersion, so it binds large fragments too weakly. A star marks what is adsorbed. Each fragment is alone in its cell on a clean face, where a film that grows is crowded and rough. Energies are electronic, with no zero-point energy unless they say so. The slab is Ti24Si48, with its lowest 36 atoms held, in a cell of 1.11 nm² by 25 Å, with a dipole correction. Its k-mesh is 2×2 shifted for structures and 3×3 shifted for energies, which are extrapolated from a Gaussian smearing of 0.2 eV. Each energy had a search for lower electronic states. rev-vdW-DF2's also tested for a magnet, and the other methods have spin only where it found one. Free molecules and solids were relaxed in rev-vdW-DF2 too, in cells and meshes of their own, and each method has one cutoff for them and the slab. Atoms count as bonded within 1.22 times the sum of their covalent radii plus 0.1 Å, and hollows of different stacking aren't told apart. Wavenumbers are with the slab held still, so by the reduced mass the stretch of a bond to one of its atoms is too low, by up to about half where that atom is much the lighter.", "search": "The learned potential PET-MAD relaxed 112 starts, which were made by docking it at random sites. It then tried 64 changes to the lowest. Another learned potential relaxed 144 more starts. DFT relaxed 5 of the proposed structures.", "known_errors": ["Against 9 binding energies of H, O and small molecules on Ru, Rh and Ir, derived from measurements, the mean absolute error was 0.33 eV (29% of the mean size) in rev-vdW-DF2, 0.49 (43%) in r²SCAN+rVV10, 0.33 (29%) in optB88-vdW and 0.29 (25%) in RPBE. In rev-vdW-DF2, all of them were too strong. RPBE's error is mostly that of NH₃ and two alkanes, which it binds too weakly or not at all. In rev-vdW-DF2, 7 differences between them of over 0.2 eV (0.61 on average) were 25% off, and 100% had the right sign. So rev-vdW-DF2 missed our pass mark (0.2 eV and 25%, with differences under 50% off and 85% right in sign). Trends between faces are barely tested. No measured case had a halogen, a precursor or a large ligand, or was on Mo or a compound.", "A random 75 early fragments were searched again, about three times as hard and from another seed. In rev-vdW-DF2 that found a state over 0.1 eV lower (3% of a mean formation energy) in 6 of them, by at most 0.8 eV. The larger ones among them had had about 50 to 65 starts on PET-MAD, where later ones have 112."], "adsorption_energy_eV": {"reaction": "CH3CH(CH3)OH(g) → CH3CH(CH3)OH*", "rev-vdW-DF2": -1.48, "r²SCAN+rVV10": -1.6, "optB88-vdW": -1.55, "RPBE": -0.77, "range": "0.83 eV, 61% of their mean size (0.12 eV without RPBE)", "signs": "agree"}, "formation_energy_eV": {"reaction": "3 CH4(g) + H2O(g) → CH3CH(CH3)OH* + 3 H2(g)", "rev-vdW-DF2": 0.65, "r²SCAN+rVV10": 0.78, "optB88-vdW": 0.57, "RPBE": 1.82, "range": "1.25 eV, 131% of their mean size (0.21 eV without RPBE)", "signs": "agree"}, "desorption": {"about": "Whole, by detailed balance with an ideal gas, assuming that every collision sticks with no barrier, on 15 sites a nm². It may react sooner. The adsorbate's atoms vibrate harmonically on a rigid slab, with imaginary modes and those under 50 cm⁻¹ raised to that, which understates the entropy of what is loosely bound.", "°C": [200, 300, 400], "rev-vdW-DF2_zero_point_change_on_adsorbing_eV": 0.03, "free_energy_of_adsorption_at_10_Pa_eV": {"rev-vdW-DF2": [-0.24, 0.0, 0.24], "r²SCAN+rVV10": [-0.36, -0.12, 0.12], "optB88-vdW": [-0.32, -0.07, 0.17], "RPBE": [0.46, 0.71, 0.95]}, "log10_rate_constant_per_s": {"rev-vdW-DF2": [1.4, 4.0, 5.7], "r²SCAN+rVV10": [0.2, 3.0, 4.9], "optB88-vdW": [0.6, 3.3, 5.2], "RPBE": [9.0, 10.2, 11.0], "range": [8.8, 7.2, 6.1], "range_without_RPBE": [1.2, 1.0, 0.8]}}, "in_rev-vdW-DF2": {"bonded": "O to 1 Ti", "bonds_to_the_slab_Å": {"O11–Ti(s)": [2.09]}, "own_bonds_Å": {"C1–C5": 1.51, "C5–C7": 1.51, "C5–O11": 1.48}, "bader_charge_e": 0.0, "bader_charges_e": {"C1": 0.02, "C5": 0.42, "C7": 0.03, "O11": -1.12}, "work_function_eV": {"clean": 4.38, "with_it": 3.45}, "d_band_centre_of_the_bonded_atoms_when_clean_eV": 0.95, "largest_move_of_a_slab_atom_Å": 0.08, "wavenumbers_cm-1": "30 40 52 83 126 200 223 270 317 379 421 496 787 891 911 919 1037 1126 1137 1226 1318 1345 1355 1371 1424 1430 1444 1450 2930 2938 2962 3000 3011 3019 3028 3565", "poses_and_their_eV_above_it_on_the_structures_mesh": [["O to 1 Ti", 0.0], ["O to 1 Ti", 0.04], ["O to 1 Ti", 0.05], ["O to 1 Ti", 0.08]], "structure_Å": "C1 0.00 0.00 3.55; H2 0.69 -0.66 4.10; H3 -0.30 0.81 4.23; H4 0.53 0.44 2.70; C5 -1.22 -0.76 3.07; H6 -1.87 -0.10 2.47; C7 -2.02 -1.43 4.17; H8 -1.39 -2.14 4.74; H9 -2.87 -1.98 3.74; H10 -2.41 -0.68 4.86; O11 -0.80 -1.78 2.09; H12 -0.08 -2.34 2.45; Ti(s) -0.94 -1.85 0.01"}, "run_times": ["a search for a fragment's poses with the learned potential PET-MAD (84 atoms): 545 s on 16 vCPUs (AMD EPYC).", "relaxations with a learned potential, and not DFT (84 atoms): 37 s on one shared H100.", "rev-vdW-DF2 relaxation of a slab, 6 runs (72 to 84 atoms): 31 to 331 s each on 16 vCPUs (AMD EPYC, Intel Xeon).", "rev-vdW-DF2 single point on a slab, with a search for lower electronic states, 3 runs (72 to 84 atoms): 14 to 344 s each on 16 vCPUs (AMD EPYC).", "r²SCAN+rVV10 single point on a slab, with a search for lower electronic states, 2 runs (72 to 84 atoms): 104 to 211 s each on 16 vCPUs (AMD EPYC, Intel Xeon).", "optB88-vdW single point on a slab, with a search for lower electronic states, 2 runs (72 to 84 atoms): 31 to 84 s each on 16 vCPUs (AMD EPYC).", "RPBE single point on a slab, with a search for lower electronic states, 2 runs (72 to 84 atoms): 40 to 103 s each on 16 vCPUs (Intel Xeon).", "rev-vdW-DF2 force constants of an adsorbate by finite differences in the DFT code, 2 runs (84 atoms): 501 to 838 s each on 16 vCPUs (Intel Xeon)."]}